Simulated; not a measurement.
{"material": "amorphous SiO₂/largely crystalline HfO₂ with an oxide layer of 75% V and 25% Y", "family": "dipole layers between amorphous silica and largely crystalline hafnia", "design": {"dopant": "V", "codopant": "Y", "share": 25}, "added_cations_1e14_per_cm2": {"V": 5.44, "Y": 1.81}, "method": "Learned potentials made this structure. NEP89 quenched the two films, and PET-MAD relaxed them, and then, with every mass set to 25 u, melted the middle of the stack at 5000 K, held it at 3200 K for 4.5 ps, cooled it to 1400 K in 9 ps and then to 100 K, and relaxed it. r²SCAN at 500 eV (PAW, Γ point, dipole correction) then relaxed it for up to 12 steps, towards 0.12 eV/Å. Atoms tagged 0 stayed where the potentials put them, and those tagged 2 moved as one body. The undoped stacks' and crystalline oxides' values were calculated beforehand in the DFT code, with the same PAW files. A threshold shift is the vacuum step of a blank, which is the same stack with a layer of HfO₂, less this stack's.", "check_against_measurements": "This method missed its check: for six elements, differences between mean shifts were 0.32 V off, where 0.25 was allowed and predicting no change gives 0.44. That supports a large change's direction, and not its size. The other quantities are unchecked. No measured shift was compared for V. Measured with Y alone, in other stacks: −0.14 V for 0.1 nm of its oxide, and −0.22 V for 0.7 nm (Zheng et al., IEEE Transactions on Electron Devices, 2022).", "limits": "There is no silicon channel, gate metal or fixed charge, and the layer was put at the interface by hand. The potentials have no explicit long-range electrostatics. PET-MAD's energies favour large dipoles more than r²SCAN's do, so it probably exaggerates differences between layers. The slab's free faces can set its gap. The melt's height is fixed by an assumed volume for each oxide, which the added thickness mostly repeats.", "note": "This is one small glass. Its step scatters from glass to glass by 0.6 to 1.2 V, depending on the layer, so only the mean of many is a prediction. A state's shares are as the DFT code divides it among the atoms, and another division would give other shares.", "zero_of_the_shifts": "The blank only adds HfO₂ to HfO₂, which should shift nothing, yet its vacuum step lies 0.26 ± 0.05 V from that of the stack with no layer, for an unknown cause. So the zero of these shifts is unsure by about that much, and those from the blank were mostly more negative than the measured ones.", "threshold_shift_of_all_cells_V": {"mean": -0.318, "standard_error": 0.074, "cells": 126, "mean_from_the_stack_with_no_layer": -0.05}, "r2SCAN": {"vacuum_step_hafnia_less_silica_eV": -1.579, "slab_gap_eV": 2.426, "highest_filled_state_shares": {"Si": 0.01, "O": 0.93, "Hf": 0.04, "V": 0.01, "Y": 0.01}, "lowest_empty_state_shares": {"Si": 0.01, "O": 0.24, "Hf": 0.02, "V": 0.73, "Y": 0.0}, "threshold_shift_V": -0.725, "largest_force_left_eV_per_angstrom": 0.051, "dopants": {"V": {"effective_coordination_number": 3.9, "oxygen_bond_angstrom": 1.715, "share_of_its_oxygens_on_Si": 0.42, "share_of_its_oxygens_on_Hf": 0.42}, "Y": {"effective_coordination_number": 7.08, "oxygen_bond_angstrom": 2.385, "share_of_its_oxygens_on_Si": 0.15, "share_of_its_oxygens_on_Hf": 0.85}}, "Si_O_Si_bridges": 42, "oxygens_on_one_Si": 12, "O_O_bonds": 0}, "structure_from_the_learned_potentials": {"cell_angstrom": [10.5, 10.5, 30.0], "elements": "Si O Si Si Si O O Si O O Si O O O O O Si O Si O O O O Si O Si Si O O O O Si O O O Si Si Si O O O Si Si Si Si O Si O O O O O O Si O O Si O O O O O O O O O Si O O Si O O Hf Hf O O O O Hf O Hf O O O O O O O Hf O O O O Hf Hf O O O Hf Hf O O Hf Hf O O O Hf O O O O O O O Hf Hf O Hf O O O O O O O O Hf O Hf O Hf Hf O O Hf O Hf O Hf O Hf Hf O O O O V O V V O V O Y O O O V O O O Y O V O O O O O", "tags": "00010100000110000111010101100011010000111011011010101100001101001110101121222121112211121121222212212221221122112221221111221112121121122122111111111111111111111111111111", "positions_angstrom": [[4.517, 4.554, 6.273], [3.075, 4.313, 6.966], [4.161, 9.939, 6.29], [7.216, 7.736, 12.175], [8.043, 7.101, 6.356], [4.332, 0.532, 10.293], [4.951, 3.144, 5.617], [3.866, 0.668, 8.771], [1.1, 3.578, 8.633], [8.564, 9.489, 8.722], [5.426, 1.963, 6.634], [7.707, 0.632, 10.618], [0.757, 2.088, 12.064], [9.339, 2.092, 8.361], [1.422, 2.11, 6.526], [8.844, 5.83, 5.759], [1.598, 0.598, 7.107], [6.884, 8.726, 13.405], [3.719, 0.559, 11.793], [7.961, 8.578, 11.012], [9.036, 8.365, 6.418], [4.547, 4.716, 11.83], [6.899, 2.22, 7.199], [8.835, 4.011, 16.047], [2.257, 0.732, 8.585], [4.754, 6.125, 11.073], [8.676, 9.856, 10.313], [7.51, 6.721, 7.853], [4.508, 1.939, 7.988], [8.569, 0.456, 6.465], [0.414, 6.713, 11.77], [9.785, 6.141, 12.85], [5.689, 4.797, 7.38], [6.322, 2.926, 11.535], [2.621, 10.382, 6.071], [6.006, 6.187, 8.152], [9.541, 4.578, 6.475], [8.461, 1.982, 6.98], [3.189, 6.654, 11.013], [5.513, 5.979, 9.661], [10.134, 10.278, 10.949], [9.264, 9.726, 7.254], [4.992, 3.288, 12.417], [1.948, 6.098, 11.919], [1.624, 3.633, 7.08], [2.199, 0.036, 11.713], [0.663, 0.456, 12.057], [5.227, 0.574, 5.819], [5.756, 7.114, 11.86], [0.638, 4.596, 6.216], [1.732, 4.497, 11.686], [5.017, 7.252, 7.432], [1.624, 0.382, 16.724], [5.884, 9.964, 13.682], [9.304, 4.631, 8.108], [4.519, 5.859, 5.282], [5.155, 7.275, 5.805], [0.322, 10.137, 7.299], [3.16, 3.526, 16.215], [4.567, 10.028, 12.727], [6.736, 7.377, 5.421], [5.412, 3.404, 13.968], [4.384, 8.617, 5.384], [4.37, 9.854, 7.93], [8.27, 6.556, 12.536], [9.86, 3.672, 10.554], [0.339, 3.626, 11.863], [8.979, 3.137, 5.958], [1.645, 6.26, 16.159], [10.008, 3.449, 8.993], [3.891, 2.099, 12.298], [10.034, 4.542, 12.959], [3.653, 2.936, 23.198], [1.933, 0.886, 20.561], [8.896, 1.526, 22.712], [3.655, 1.564, 24.672], [1.906, 4.054, 22.895], [5.378, 0.085, 19.98], [0.154, 2.94, 23.193], [8.289, 10.388, 20.245], [5.408, 1.936, 20.542], [7.26, 2.545, 21.131], [5.402, 1.526, 22.712], [3.651, 6.824, 24.643], [6.096, 8.414, 17.741], [6.867, 5.391, 20.695], [9.923, 0.761, 18.477], [1.908, 9.311, 22.884], [2.029, 7.276, 20.407], [3.977, 10.048, 17.6], [7.154, 4.385, 24.716], [3.798, 7.897, 16.293], [3.65, 4.382, 24.718], [0.156, 8.194, 23.164], [5.402, 5.532, 24.282], [8.902, 4.051, 22.901], [1.863, 9.584, 19.53], [3.659, 9.62, 24.702], [8.906, 0.27, 24.29], [10.101, 9.367, 19.491], [5.401, 4.052, 22.906], [0.156, 4.384, 24.71], [7.156, 8.191, 23.168], [7.024, 4.452, 18.716], [0.153, 6.824, 24.636], [5.399, 6.779, 22.69], [5.531, 3.171, 19.1], [8.547, 6.615, 20.627], [5.411, 9.309, 22.887], [1.906, 6.784, 22.686], [2.317, 6.575, 13.472], [7.322, 0.214, 17.717], [7.151, 1.566, 24.673], [0.158, 9.622, 24.702], [0.155, 1.565, 24.663], [9.073, 1.75, 20.489], [3.658, 8.192, 23.165], [7.151, 6.824, 24.644], [5.114, 6.409, 20.559], [3.815, 7.988, 21.07], [1.915, 2.083, 19.005], [8.276, 2.564, 18.722], [8.898, 6.781, 22.686], [7.16, 9.621, 24.707], [2.783, 7.19, 18.555], [3.376, 5.394, 20.63], [5.973, 4.005, 16.71], [1.905, 5.532, 24.274], [8.769, 2.244, 12.616], [7.151, 2.938, 23.199], [0.321, 2.9, 21.008], [6.813, 9.345, 19.427], [8.903, 5.532, 24.277], [10.192, 6.809, 14.31], [6.82, 7.95, 20.965], [5.408, 0.27, 24.291], [1.909, 1.528, 22.71], [1.64, 2.72, 16.919], [8.906, 9.309, 22.885], [1.909, 0.27, 24.288], [0.075, 8.026, 21.004], [1.938, 4.004, 20.143], [2.181, 8.867, 17.457], [9.506, 0.179, 16.024], [8.572, 8.003, 19.167], [5.504, 9.951, 15.235], [0.35, 8.147, 17.991], [6.176, 4.499, 15.131], [7.949, 4.563, 14.762], [7.433, 1.659, 12.021], [4.96, 9.087, 16.678], [10.441, 4.022, 16.394], [0.5, 0.347, 15.286], [8.316, 2.464, 16.168], [3.841, 5.496, 17.067], [5.462, 5.886, 18.627], [0.116, 0.339, 20.939], [0.804, 5.684, 20.148], [1.327, 7.158, 14.811], [0.316, 10.376, 13.525], [3.467, 2.523, 21.053], [8.338, 5.08, 17.174], [10.47, 5.782, 17.95], [1.402, 8.771, 15.383], [8.569, 1.246, 17.436], [0.734, 1.973, 15.087], [1.824, 4.442, 18.195], [6.734, 0.807, 13.37], [5.297, 5.89, 15.132], [8.95, 5.116, 19.484]]}, "structure_after_r2SCAN": {"cell_angstrom": [10.5, 10.5, 30.0], "elements": "Si O Si Si Si O O Si O O Si O O O O O Si O Si O O O O Si O Si Si O O O O Si O O O Si Si Si O O O Si Si Si Si O Si O O O O O O Si O O Si O O O O O O O O O Si O O Si O O Hf Hf O O O O Hf O Hf O O O O O O O Hf O O O O Hf Hf O O O Hf Hf O O Hf Hf O O O Hf O O O O O O O Hf Hf O Hf O O O O O O O O Hf O Hf O Hf Hf O O Hf O Hf O Hf O Hf Hf O O O O V O V V O V O Y O O O V O O O Y O V O O O O O", "tags": "00010100000110000111010101100011010000111011011010101100001101001110101121222121112211121121222212212221221122112221221111221112121121122122111111111111111111111111111111", "positions_angstrom": [[4.517, 4.554, 6.273], [3.075, 4.313, 6.966], [4.161, 9.939, 6.29], [7.189, 7.68, 12.152], [8.043, 7.101, 6.356], [4.293, 0.522, 10.298], [4.951, 3.144, 5.617], [3.866, 0.668, 8.771], [1.1, 3.578, 8.633], [8.564, 9.489, 8.722], [5.426, 1.963, 6.634], [7.646, 0.537, 10.708], [0.712, 2.039, 12.07], [9.339, 2.092, 8.361], [1.422, 2.11, 6.526], [8.844, 5.83, 5.759], [1.598, 0.598, 7.107], [6.87, 8.679, 13.38], [3.671, 0.523, 11.793], [7.965, 8.491, 10.986], [9.036, 8.365, 6.418], [4.536, 4.672, 11.825], [6.899, 2.22, 7.199], [8.618, 4.007, 16.08], [2.257, 0.732, 8.585], [4.718, 6.083, 11.066], [8.649, 9.806, 10.326], [7.51, 6.721, 7.853], [4.508, 1.939, 7.988], [8.569, 0.456, 6.465], [0.368, 6.641, 11.741], [9.737, 6.084, 12.822], [5.689, 4.797, 7.38], [6.263, 2.829, 11.631], [2.621, 10.382, 6.071], [6.006, 6.187, 8.152], [9.541, 4.578, 6.475], [8.461, 1.982, 6.98], [3.149, 6.6, 11.025], [5.481, 5.958, 9.649], [10.107, 10.23, 10.957], [9.264, 9.726, 7.254], [4.908, 3.236, 12.446], [1.906, 6.048, 11.932], [1.624, 3.633, 7.08], [2.157, -0.023, 11.754], [0.617, 0.41, 12.079], [5.227, 0.574, 5.819], [5.718, 7.083, 11.842], [0.638, 4.596, 6.216], [1.707, 4.442, 11.717], [5.017, 7.252, 7.432], [1.383, 0.343, 16.762], [5.845, 9.892, 13.687], [9.304, 4.631, 8.108], [4.519, 5.859, 5.282], [5.155, 7.275, 5.805], [0.322, 10.137, 7.299], [2.955, 3.439, 16.304], [4.562, 10.003, 12.694], [6.736, 7.377, 5.421], [5.24, 3.351, 14.019], [4.384, 8.617, 5.384], [4.37, 9.854, 7.93], [8.217, 6.476, 12.506], [9.849, 3.648, 10.557], [0.308, 3.58, 11.88], [8.979, 3.137, 5.958], [1.47, 6.193, 16.175], [10.008, 3.449, 8.993], [3.793, 2.066, 12.299], [9.992, 4.489, 12.975], [3.384, 2.894, 23.229], [1.697, 0.836, 20.6], [8.627, 1.483, 22.744], [3.386, 1.522, 24.703], [1.637, 4.012, 22.927], [5.146, 0.078, 19.975], [-0.115, 2.897, 23.224], [8.052, 10.357, 20.251], [5.149, 1.917, 20.57], [7.002, 2.512, 21.152], [5.132, 1.483, 22.743], [3.382, 6.781, 24.674], [5.899, 8.364, 17.761], [6.627, 5.36, 20.728], [9.685, 0.746, 18.49], [1.639, 9.268, 22.915], [1.772, 7.252, 20.441], [3.771, 9.998, 17.566], [6.884, 4.342, 24.748], [3.604, 7.802, 16.355], [3.381, 4.339, 24.749], [-0.112, 8.152, 23.195], [5.132, 5.49, 24.313], [8.633, 4.009, 22.932], [1.638, 9.536, 19.566], [3.39, 9.578, 24.733], [8.637, 0.227, 24.321], [9.863, 9.344, 19.494], [5.132, 4.01, 22.937], [-0.114, 4.342, 24.742], [6.887, 8.148, 23.199], [6.79, 4.427, 18.768], [-0.116, 6.782, 24.667], [5.13, 6.737, 22.721], [5.261, 3.179, 19.152], [8.314, 6.61, 20.65], [5.142, 9.266, 22.918], [1.637, 6.741, 22.717], [2.233, 6.534, 13.491], [7.09, 0.183, 17.716], [6.882, 1.524, 24.705], [-0.111, 9.579, 24.733], [-0.114, 1.523, 24.694], [8.818, 1.726, 20.508], [3.388, 8.149, 23.197], [6.882, 6.782, 24.676], [4.866, 6.362, 20.598], [3.56, 7.947, 21.102], [1.658, 2.036, 19.053], [8.027, 2.532, 18.743], [8.628, 6.738, 22.718], [6.891, 9.579, 24.738], [2.523, 7.129, 18.593], [3.134, 5.341, 20.662], [5.744, 3.997, 16.758], [1.636, 5.49, 24.306], [8.74, 2.188, 12.644], [6.882, 2.896, 23.23], [0.041, 2.885, 21.04], [6.579, 9.322, 19.448], [8.634, 5.49, 24.308], [10.114, 6.791, 14.269], [6.57, 7.927, 20.983], [5.139, 0.228, 24.322], [1.64, 1.485, 22.742], [1.404, 2.688, 16.977], [8.637, 9.267, 22.916], [1.64, 0.228, 24.319], [-0.197, 8.001, 21.025], [1.676, 3.97, 20.193], [1.986, 8.808, 17.484], [9.283, 0.179, 16.019], [8.342, 7.982, 19.176], [5.362, 9.784, 15.212], [0.132, 8.134, 18.002], [5.963, 4.477, 15.173], [7.736, 4.572, 14.799], [7.392, 1.579, 12.104], [4.771, 9.002, 16.68], [10.221, 4.027, 16.415], [0.306, 0.346, 15.315], [8.096, 2.461, 16.193], [3.615, 5.408, 17.141], [5.232, 5.88, 18.664], [-0.127, 0.321, 20.944], [0.564, 5.657, 20.186], [1.23, 7.114, 14.827], [0.232, 10.35, 13.547], [3.203, 2.48, 21.089], [8.117, 5.058, 17.221], [10.242, 5.775, 17.978], [1.274, 8.719, 15.41], [8.345, 1.209, 17.433], [0.536, 1.973, 15.121], [1.572, 4.403, 18.242], [6.715, 0.747, 13.481], [5.06, 5.844, 15.147], [8.718, 5.106, 19.528]]}, "run_times": ["melt and quench of 2 cells with the learned potential PET-MAD, 64 runs (170 atoms): 2,615 to 6,395 s each on 4 vCPUs (AMD EPYC, Intel Xeon).", "r²SCAN relaxation, 128 runs (170 atoms): 99 to 728 s each on 16 vCPUs (AMD EPYC, Intel Xeon).", "HSE06 single point, 4 runs (170 atoms): 606 to 1,028 s each on 16 vCPUs (AMD EPYC, Intel Xeon)."]}